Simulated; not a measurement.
{"formula": "LiBH4", "space_group": "Pnma", "property": "relaxed structure and ground state", "method": {"name": "r²SCAN+rVV10", "program": "dft", "in_general": "The crystal is relaxed with density functional theory in a plane-wave PAW code, using r²SCAN+rVV10, with spin. That is r²SCAN, a meta-GGA functional, with the nonlocal rVV10 term for dispersion forces. DFT starts from a learned potential's guess (PET-MAD or PET-OMat) where that lies near the starting structure, and from the starting structure too where the guess goes far. A few collinear magnetic orders are tried wherever a moment survives, and the relaxation keeps the starting symmetry unless such an order lowers it. All this is at 0 K, for perfectly ordered crystals, without zero-point energy, spin–orbit coupling or a Hubbard U."}, "values": {"volume_Å3_per_atom": 8.31, "density_g_per_cm3": 0.73, "formation_energy_eV_per_atom": -0.375, "cohesive_energy_eV_per_atom": 3.25, "band_gap_eV": 7.45, "least_direct_gap_eV": 7.47, "magnetic_order": "none"}, "structure": {"cell": {"a": 6.996, "b": 4.343, "c": 6.56}, "sites": [["Li", "4c", 0.1572, 0.25, 0.1127], ["B", "4c", 0.3038, 0.25, 0.4305], ["H", "4c", 0.3995, 0.25, 0.2743], ["H", "4c", 0.4079, 0.25, 0.5797], ["H", "8d", 0.2003, 0.0245, 0.4297]], "relaxed_in": "r²SCAN+rVV10", "starting_structure": "a calculated one from the Materials Project", "before_relaxation": {"space_group": "Pnma", "cell": {"a": 6.951, "b": 4.338, "c": 6.62}, "sites": [["Li", "4c", 0.1598, 0.25, 0.1091], ["B", "4c", 0.3035, 0.25, 0.4283], ["H", "4c", 0.3998, 0.25, 0.2741], ["H", "4c", 0.4082, 0.25, 0.5756], ["H", "8d", 0.199, 0.0253, 0.4274]]}}, "notes_on_the_results": {"notes": ["Relaxed LiBH₄: space group Pnma, 24 atoms in the primitive cell, 8.31 Å³ per atom, 0.73 g/cm³", "Neighbours: Li has 9 H at 1.95 to 2.32 Å. B has 4 H at 1.22 Å. H1 has 1 B at 1.22 Å and 2 Li at 1.95 and 2.00 Å. H2 has 1 B at 1.22 Å and 3 Li (1 at 2.15 and 2 at 2.23 Å). H3 has 1 B at 1.22 Å and 2 Li at 1.96 and 2.32 Å. The shortest Li–B distance is 2.32 Å and Li–Li 3.43 Å.", "Formation energy: −0.375 eV per atom, from bcc Li (space group Im-3m), α-rhombohedral B (space group R-3m) and H₂ molecules.", "Cohesive energy: 3.25 eV per atom, from free atoms. The elements' own are Li 1.62, B 6.30, H 2.34.", "Magnetism: no moments survive from a start with parallel spins.", "Band gap (r²SCAN+rVV10): 7.45 eV, indirect, from Γ to a point near k = (0, 0, 0.17). At their nearest, the two edges' k-points lie 0.16 Å⁻¹ apart. The least direct gap is 7.47 eV, at a point near k = (0, 0, 0.08). Here k is in the reciprocal axes of the conventional cell."]}, "run_times": {"this_calculation": ["r²SCAN+rVV10 single point (24 atoms, 48 k-points, spin-polarised): 8 s on 4 vCPUs (AMD EPYC).", "r²SCAN+rVV10 single point (24 atoms, 180 k-points): 5 s on 16 vCPUs (AMD EPYC).", "r²SCAN+rVV10 relaxation (24 atoms, 48 k-points, 8 steps): 9 s on 16 vCPUs (Intel Xeon).", "r²SCAN+rVV10 single point with band energies (24 atoms, 48 k-points, bands at 78 k-points): 11 s on 16 vCPUs (Intel Xeon).", "r²SCAN+rVV10 single point with band energies, 2 runs (24 atoms, 48 k-points): 5 s (bands at 19 k-points) and 5 s (bands at 16 k-points) on 4 vCPUs (AMD EPYC).", "Together these used 7.9 vCPU-minutes."]}}